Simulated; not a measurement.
{"formula": "Cs2PdCl4", "space_group": "P4/mmm", "property": "effective masses", "method": {"name": "r²SCAN+rVV10 without spin–orbit coupling or phonons, as the bare bands' conductivity masses, averaged over each edge's carriers at 300 K", "program": "The DFT code and BoltzTraP2 26.3.1"}, "notes": ["A carrier's mass is the harmonic mean over directions.", "The distance to the next band is the least at one k-point, among the states within 0.1 eV of the edge.", "Spin–orbit coupling splits a degenerate valence top, and can make the holes' density-of-states mass lighter.", "Values are capped at 50 mₑ. A heavier mass is only rough, and the interpolation's noise can make it far too light.", "The remaining notes are on the crystal's structure and ground state.", "In our tests on compounds of Rh, Ir, Pd, Pt or Au with oxygen or a halogen, the gap in r²SCAN+rVV10 was typically 30 to 50% narrower than HSE06's, which may itself be too wide."], "caution": "Some of these results are doubtful; see the notes after them.", "values": {"electron_mass_mₑ": 1.6, "electron_masses_by_direction_mₑ": {"in the ab plane": 1.1, "along c": "over 50"}, "electron_density_of_states_mass_mₑ": 3.1, "effective_density_of_conduction_states_at_300_K_per_cm3": 1.4e+20, "conduction_bottom_at": "M", "distance_to_the_next_conduction_band_eV": 3.5, "hole_mass_mₑ": 16, "hole_masses_by_direction_mₑ": {"in the ab plane": 24, "along c": 9.2}, "hole_density_of_states_mass_mₑ": 15, "effective_density_of_valence_states_at_300_K_per_cm3": 1.5e+21, "valence_top_at": "M", "distance_to_the_next_valence_band_eV": 0.0}, "structure": {"cell": {"a": 7.396, "c": 4.604}, "sites": [["Cs", "2e", 0, 0.5, 0.5], ["Pd", "1a", 0, 0, 0], ["Cl", "4j", 0.2218, 0.2218, 0]], "relaxed_in": "r²SCAN+rVV10", "starting_structure": "a measured one from the Crystallography Open Database"}, "ground_state": {"method": "r²SCAN+rVV10", "program": "dft", "energy_above_hull_meV_per_atom": 8, "magnetic_order": "none"}, "notes_on_the_results": {"notes": ["Electrons, whose edge lies at M: 1.07 mₑ in the ab plane and 75 along c, with a harmonic mean of 1.60. Their density-of-states mass, with all bands and valleys, is 3.09 mₑ. At the edge's own wavevector, the next band lies 4.10 eV higher. Among the states within 0.1 eV of the edge, that vertical distance falls to about 3.50 eV.", "Two bands meet at the valence top."], "on_the_method": {"known_error": "We have no test on bands as narrow as its holes', whose masses depend strongly on the functional, and whose real carriers often hop as small polarons."}}, "run_times": {"this_property": ["r²SCAN+rVV10 single point with band energies (7 atoms, 45 k-points, bands at 33 k-points): 10 s on 4 vCPUs (AMD EPYC).", "r²SCAN+rVV10 single point with band energies, 4 runs (7 atoms, 45 k-points): from 8 s (bands at 320 k-points) to 11 s (bands at 149 k-points) on 16 vCPUs (AMD EPYC), summing to 38 s.", "BoltzTraP2, band interpolation and Boltzmann transport (7 atoms, 5 bands, 295 irreducible k-points): 4 s on 4 vCPUs (AMD EPYC).", "Together these used 11 vCPU-minutes."]}}